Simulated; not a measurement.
{"formula": "AgAuF4", "space_group": "I4/mcm", "property": "point defect", "of": {"defect": "Li on Ag's site"}, "method": {"name": "r²SCAN supercell at one k-point, searched from several starting structures in PBEsol, corrected for its size, and set against HSE06's band edges", "program": "VASP 6.6.1, with our DFT code for the band edges and the permittivity, and pydefect 0.10.1 for the correction", "known_error": "This sort of defect wasn't checked systematically, but donors' levels deeper than 0.1 eV were 0.4 eV from measured ones on average, and anion vacancies' 0.6 eV; formation energies were 0.5 eV off for Schottky and Frenkel pairs, nearly all in halides, and a like calculation of neutral oxygen vacancies was 0.8 eV off."}, "notes": ["Charges from +2 to −2 were calculated, in a supercell of 60 atoms whose images lie 10.5 Å apart. There, at one mean-value k-point, away from Γ, VASP relaxed 16 defect structures with PBEsol, and then, with r²SCAN, the best at each charge that the defect held. A relaxation stops, often at its first step in the second functional, once it is predicted to gain under 4 meV more in the first or 8 meV in the second, and that gain is counted. One that runs out of steps may have up to 50 meV left. The size correction (after Kumagai and Oba) uses a static permittivity of 5.6 to 6.9 by axis.", "The band edges are HSE06's, by our DFT code, 2.7 eV apart. Aligned by the mean electrostatic potential, HSE06's valence-band top lies 0.91 eV below r²SCAN's, and its conduction-band bottom 0.59 eV above r²SCAN's, whose gap is 1.17 eV with the supercell's settings. These values leave out spin–orbit coupling, which narrows the ground state's gap by 0.03 eV. Unless it is said below, a deep level stays put while those edges move, so its depth changes by that edge's shift.", "An electron that might trap itself beside it wasn't sought. Only the nearest neighbours are listed, so longer bonds may be left out.", "The remaining notes are on the crystal's structure and ground state.", "r²SCAN puts Cu's and Ag's filled d levels too high, so such a compound's gap is typically 1 to 2 eV too narrow, and can close."], "caution": "Some of these results are doubtful; see the notes after them.", "structure": {"cell": {"a": 5.731, "c": 10.746}, "sites": [["Ag", "4a", 0, 0, 0.25], ["Au", "4d", 0, 0.5, 0], ["F", "16l", 0.1709, 0.6709, 0.1277]], "relaxed_in": "r²SCAN", "starting_structure": "a measured one from the Crystallography Open Database"}, "values": {"stable_charges": null, "transition_levels": null, "formation_energy_with_fermi_level_at_valence_band_top_eV": null, "formation_energy_with_fermi_level_in_mid_gap_eV": null}, "ground_state": {"method": "r²SCAN", "program": "our DFT code", "energy_above_hull_meV_per_atom": 0, "magnetic_order": "none"}, "notes_on_the_results": {"notes": ["The defect's levels aren't settled, since at a charge of −2 a run didn't finish or didn't settle.", "The study goes on without counting those runs of the defect, so none of the numbers below is settled. That leaves no calculated state at a charge of −2, though one there may be stable. It may lie far lower, so any formation energy below may be far too high, and any charge beyond those that were calculated is a guess. As the Fermi level rises through the gap, the defect's charge goes from +1 to 0. (+1/0) lies 0.12 eV above the valence-band top and 2.55 eV below the conduction-band bottom: its hole traps itself on and around one Ag (one with 8 F neighbours). That comes from the closed shell's own orbital, counted from the band edge, which avoids the self-interaction that spreads such a carrier. This level moves with that edge, so HSE06's shift is no part of its depth. This study doesn't try the perfect crystal, which may trap a hole as deeply by itself.", "At a charge of 0, it has 5 F at 2.00 to 2.70 Å, where Ag had 8 F at 2.50 Å (of which 3 F are now 2.89 to 3.16 Å away), and lies 0.6 Å off the site. At a charge of +1 the defect has the trapped hole. 44% of its orbital is on one Ag, with 25% on another Ag nearby. The first Ag's 8 bonds to F, of 2.46 to 2.52 Å, change by between −0.15 and +0.07 Å.", "Formation energy, not settled: 0.44 eV with the Fermi level in mid-gap (0.32 eV at the valence-band top and 0.44 eV at the conduction-band bottom), under the conditions of growth that favour the defect most, with chemical potentials, counted from the elements at 0 K, of −5.56 eV for Li and −1.80 eV for Ag, in equilibrium with solid LiAuF₄ from the Materials Project.", "At a charge of −2 at least one starting structure didn't settle, or rearranged the whole cell, and is left out.", "These further numbers aren't settled. The distortion that traps the hole costs 0.22 eV, so that its light would peak at 2.33 eV."]}, "run_times": {"this_property": ["Our DFT code, r²SCAN single point, 2 runs (12 atoms): 8 s (75 k-points) and 9 s (245 k-points) on 4 vCPUs (AMD EPYC).", "Our DFT code, HSE06 single point with band energies (12 atoms, 5×5×5 k-mesh, bands at 1 k-point): 54 s on 16 vCPUs (AMD EPYC).", "Our DFT code, r²SCAN single point with band energies (12 atoms, 5×5×5 k-mesh, bands at 4 k-points): 8 s on 4 vCPUs (AMD EPYC).", "Our DFT code, r²SCAN DFPT Γ-point phonons, permittivity and Born charges with their ground state (12 atoms, 147 k-points, further k-points of its own for the field's response): 42 s on 16 vCPUs (AMD EPYC).", "pydefect, finite-size charge corrections, 15 runs: 2 to 3 s each on 4 vCPUs (AMD EPYC), summing to 39 s.", "Its runs, timed or not, include those on the perfect crystal, and any on an element, but not those behind its hull of competing phases."]}}